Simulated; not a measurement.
{"formula": "(N2H6)(H2PO4)2", "space_group": "P2_1/c", "property": "refractive index and optical absorption", "method": {"name": "r²SCAN+rVV10 by independent particles, moved to HSE06's gap, without excitons, local fields, phonons or spin–orbit coupling", "program": "dft", "known_error": "In our tests on three crystals of molecules or rare-gas atoms the refractive index was 6 to 9% too high, partly because their relaxed cells are denser than the measured ones."}, "notes": ["The onsets rest on HSE06's gap, which is too narrow in such crystals, and leave out excitons, which lower a real edge and so take back much of that error, or reverse it. In our two tests, that gap lay 0.3 and 0.4 eV above the measured edge of absorption.", "The remaining notes are on the crystal's structure and ground state.", "In a crystal of molecules, the gap in r²SCAN+rVV10 was typically 35 to 45% narrower than by G₀W₀ in our tests."], "structure": {"cell": {"a": 4.416, "b": 7.878, "c": 10.602, "beta": 100.65}, "sites": [["N", "4e", -0.0139, 0.0828, 0.027], ["H", "4e", 0.0548, 0.5476, 0.1382], ["H", "4e", 0.0432, 0.0729, 0.127], ["H", "4e", 0.1452, 0.16, 0.9904], ["H", "4e", 0.2406, 0.6253, 0.5034], ["H", "4e", 0.3425, 0.6557, 0.7995], ["P", "4e", 0.4847, 0.1627, 0.3249], ["O", "4e", 0.2333, 0.5676, 0.0936], ["O", "4e", 0.2224, 0.036, 0.2852], ["O", "4e", 0.415, 0.723, 0.3032], ["O", "4e", 0.4077, 0.1873, 0.9012]], "relaxed_in": "r²SCAN+rVV10", "starting_structure": "a measured one from the Crystallography Open Database"}, "values": {"refractive_index_at_long_wavelengths": 1.56, "electronic_permittivity": 2.42, "refractive_index_at_589_nm": 1.56, "refractive_index_at_589_nm_by_polarisation": {"at 36° from c": 1.55, "along b": 1.57, "at 25° from a": 1.58}, "birefringence_at_long_wavelengths": 0.024, "birefringence_at_589_nm": 0.024, "abbe_number": 89, "onset_of_direct_absorption_at_1_per_μm_eV": 8.37, "onset_above_band_gap_eV": 0.53, "onset_of_direct_absorption_at_10_per_μm_eV": 9.23, "direct_absorption_at_589_nm_per_μm": 0, "efficiency_of_an_ideal_solar_cell_0.5_μm_thick_by_direct_absorption_percent": 0.0}, "ground_state": {"method": "r²SCAN+rVV10", "program": "dft", "energy_above_hull_meV_per_atom": 63, "magnetic_order": "none"}, "notes_on_the_results": {"notes": ["Every transition is moved up by 1.34 eV, which makes the least direct gap 7.86 eV, as in HSE06. The band gap in HSE06 is 7.84 eV, and without phonons nothing is absorbed between the two.", "The transition across r²SCAN+rVV10's least direct gap, at Γ, is forbidden or nearly so: its Kane energy 2|p|²/m is under 0.01 eV. The first transition at that point whose mean Kane energy is 1 eV or more lies 1.31 eV higher.", "Direct absorption that is under 1 per μm, but can still matter in a thick piece, begins at the least direct gap of 7.86 eV.", "Some polarisation reaches 1 per μm at 8.33 eV, and at 8.77 eV all of them do, a spread of 0.44 eV. The first polarisation lies along b and the last at 34° from a, 90° apart.", "Up to 15 eV, the mean ε₂, smoothed by 0.1 eV, has a peak of 2.8 at 11.9 eV."]}, "run_times": {"this_property": ["HSE06 single point with band energies (44 atoms, 20 k-points, bands at 6 k-points): 20 s on 16 vCPUs (Intel Xeon).", "r²SCAN+rVV10 single point with independent-particle optics (44 atoms, 48 k-points, 185 bands, k·p interpolation between the k-points): 42 s on 16 vCPUs (Intel Xeon).", "r²SCAN+rVV10 single point with independent-particle optics (44 atoms, 48 k-points, 1 k-point for the optics, 76 empty bands): 24 s on 16 vCPUs (AMD EPYC).", "Together these used 23 vCPU-minutes."]}}